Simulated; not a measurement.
{"formula": "Sr2YIrO6", "space_group": "P2_1/c", "property": "electric field gradients and quadrupole couplings", "method": {"name": "r²SCAN", "program": "dft", "known_error": "These runs use the DFT code's usual PAW data, as the ground state did."}, "notes": ["The gradients are for atoms at rest. Vzz is the tensor's principal value of largest size. A coupling is the size of eQVzz/h, for the isotope's tabulated quadrupole moment Q (Stone, IAEA, INDC(NDS)-0833, 2021). A site's number counts its element's sites in the structure's order.", "Spin–orbit coupling is left out, which can move the gradients at and beside Ir. In our tests it moved some heavy elements' by next to nothing, and Bi's in Bi₂Se₃ by over half.", "The gradients are those of the magnetic state, whose order, uneven filling of the orbitals or slight distortion can give a site a gradient or an asymmetry that the structure's symmetry forbids. Where it makes a site's atoms differ, the largest is given. An NQR line leaves out the hyperfine field of that order, which would split it.", "The gradient at Ir depends on how its open d shell is filled, which spin–orbit coupling, left out here, can change. In our tests on four salts of Fe with nearly degenerate d orbitals, the splittings were mostly 1.6 to 3 times too large.", "The remaining notes are on the crystal's structure and ground state.", "Without a U, r²SCAN can turn an insulating oxide or halide with moments into a metal.", "The magnetic orders were compared without spin–orbit coupling, which is strong on Ir, and can change which is lowest.", "r²SCAN can give a metal moments that are too large, or that the real one lacks, and can choose the wrong order."], "caution": "Some of these results are doubtful; see the notes after them.", "structure": {"cell": {"a": 5.783, "b": 5.803, "c": 9.982, "beta": 124.95}, "sites": [["Sr", "4e", 0.2588, 0.0331, 0.7515], ["Y", "2a", 0, 0, 0], ["Ir", "2d", 0.5, 0, 0.5], ["O", "4e", 0.1959, 0.0145, 0.2657], ["O", "4e", 0.2674, 0.701, 0.0359], ["O", "4e", 0.3391, 0.2294, 0.0379]], "relaxed_in": "r²SCAN", "starting_structure": "a calculated one from the Materials Project"}, "values": {"sites": {"Sr": {"Vzz_1e21_V_per_m2": -4.13, "asymmetry": 0.59, "isotope": "87Sr", "quadrupole_coupling_size_MHz": 30.5, "highest_NQR_line_MHz": 4.94}, "Y": {"Vzz_1e21_V_per_m2": 0.8, "asymmetry": 0.77}, "Ir": {"Vzz_1e21_V_per_m2": -8.68, "asymmetry": 0.88, "Vzz_axis": "at 55° to its shortest bond (to O)", "isotope": "191Ir", "quadrupole_coupling_size_MHz": 171, "highest_NQR_line_MHz": 96.0}, "O1": {"Vzz_1e21_V_per_m2": 6.99, "asymmetry": 0.09, "isotope": "17O", "quadrupole_coupling_size_MHz": 4.33, "highest_NQR_line_MHz": 1.3}, "O2": {"Vzz_1e21_V_per_m2": 6.81, "asymmetry": 0.19, "isotope": "17O", "quadrupole_coupling_size_MHz": 4.22, "highest_NQR_line_MHz": 1.26}, "O3": {"Vzz_1e21_V_per_m2": 7.03, "asymmetry": 0.16, "isotope": "17O", "quadrupole_coupling_size_MHz": 4.35, "highest_NQR_line_MHz": 1.3}}}, "ground_state": {"method": "r²SCAN", "program": "dft", "energy_above_hull_meV_per_atom": 0, "magnetic_order": "ferromagnetic"}, "notes_on_the_results": {"notes": ["By Löwdin's projections in the DFT code, Ir's d orbitals hold 6.74 electrons, and dxy + dx²−y² − (dxz + dyz)/2 − dz² is −0.11, with z along the axis of Vzz. These counts move charge from anions to cations, so they compare only between sites with like neighbours, and to about 0.03 electron. A positive imbalance makes Vzz more positive, but uneven p orbitals, which aren't counted, often outweigh it.", "The gradient at Ir is less sure than the known error says.", "At Sr, Y, O1, O2 and O3, a coarser mesh of k-points may change the gradient by up to a quarter, or by 0.04 × 10²¹ V/m² where it is small.", "Where the asymmetry is near 1, Vzz's sign and axis say little.", "The remaining notes are on the crystal's structure and ground state.", "The gap depends on the magnetic order: on the k-points of the final runs in r²SCAN, an order with opposed spins at +11.5 meV per Ir has a gap of about 0.3 eV, where the given order has none.", "By the formula's charges, its Ir has four 5d electrons, and in an octahedron spin–orbit coupling usually leaves such an ion with no moment (J = 0). So the real crystal may well have no moments on Ir, and no order of them. In our tests K₂OsBr₆ and Ba₂YIrO₆ kept their moments even with the coupling, though both are really non-magnetic (Warzanowski et al., doi:10.1103/PhysRevB.108.125120, 2023; and Hammerath et al., arXiv:1707.06027, 2017)."]}, "run_times": {"this_property": ["r²SCAN single point with electric field gradients (20 atoms, 672 k-points, spin-polarised): 3.2 min on 16 vCPUs (Intel Xeon).", "r²SCAN single point with electric field gradients on a coarser k-mesh as a check (20 atoms, 350 k-points, spin-polarised): 50 s on 16 vCPUs (Intel Xeon).", "r²SCAN single point (20 atoms, 576 k-points, spin-polarised): 1.7 min on 16 vCPUs (AMD EPYC).", "Together these used 91 vCPU-minutes."]}}